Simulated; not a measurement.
{"formula": "Sr2Cu7Al12", "space_group": "P-3", "property": "electric field gradients and quadrupole couplings", "method": {"name": "r²SCAN", "program": "dft", "known_error": "In our tests on 74 crystals, 83 quadrupole couplings of various elements lay typically 10% from the measured ones, and within 25% four times in five, though small ones can be far off."}, "notes": ["The gradients are for atoms at rest. Vzz is the tensor's principal value of largest size. A coupling is the size of eQVzz/h, for the isotope's tabulated quadrupole moment Q (Stone, IAEA, INDC(NDS)-0833, 2021). A site's number counts its element's sites in the structure's order."], "caution": "Some of these results are doubtful; see the notes after them.", "values": {"sites": {"Sr": {"Vzz_1e21_V_per_m2": -3.16, "asymmetry": 0.0, "isotope": "87Sr", "quadrupole_coupling_size_MHz": 23.3, "highest_NQR_line_MHz": 3.89}, "Cu1": {"Vzz_1e21_V_per_m2": 3.35, "asymmetry": 0.0, "Vzz_axis": "along c", "isotope": "63Cu", "quadrupole_coupling_size_MHz": 17.8, "highest_NQR_line_MHz": 8.91}, "Cu2": {"Vzz_1e21_V_per_m2": 1.5, "asymmetry": 0.5, "Vzz_axis": "at right angles to c", "isotope": "63Cu", "quadrupole_coupling_size_MHz": 7.96, "highest_NQR_line_MHz": 4.14}, "Al1": {"Vzz_1e21_V_per_m2": -0.98, "asymmetry": 0.47, "isotope": "27Al", "quadrupole_coupling_size_MHz": 3.48, "highest_NQR_line_MHz": 1.01}, "Al2": {"Vzz_1e21_V_per_m2": 1.5, "asymmetry": 0.71, "isotope": "27Al", "quadrupole_coupling_size_MHz": 5.32, "highest_NQR_line_MHz": 1.48}}}, "structure": {"cell": {"a": 10.09, "c": 3.992}, "sites": [["Sr", "2d", "1/3", "2/3", 0.244], ["Cu", "1a", 0, 0, 0], ["Cu", "6g", 0.1124, 0.4028, 0.7438], ["Al", "6g", 0.0497, 0.6191, 0.7487], ["Al", "6g", 0.1182, 0.8538, 0.2418]], "relaxed_in": "r²SCAN", "starting_structure": "a calculated one from the Alexandria database"}, "ground_state": {"method": "r²SCAN", "program": "dft", "energy_above_hull_meV_per_atom": 88, "magnetic_order": "none"}, "notes_on_the_results": {"notes": ["At Cu2, a coarser mesh of k-points changes the gradient by 17%.", "By Löwdin's projections, Cu1's d orbitals hold 9.71 electrons, and dxy + dx²−y² − (dxz + dyz)/2 − dz² is −0.06, with z along the axis of Vzz; Cu2's d orbitals hold 9.70 electrons, and dxy + dx²−y² − (dxz + dyz)/2 − dz² is −0.02, with z along the axis of Vzz. These counts move charge from anions to cations, so they compare only between sites with like neighbours, and to about 0.03 electron. A positive imbalance makes Vzz more positive, but uneven p orbitals, which aren't counted, often outweigh it.", "At Sr, Al1 and Al2, a coarser mesh of k-points may change the gradient by up to a quarter, or by 0.04 × 10²¹ V/m² where it is small."]}, "run_times": {"this_property": ["r²SCAN single point with electric field gradients, 2 runs (21 atoms): 25 s (325 k-points) and 48 s (648 k-points) on 16 vCPUs (Intel Xeon).", "r²SCAN single point (21 atoms, 300 k-points): 17 s on 16 vCPUs (AMD EPYC).", "Together these used 24 vCPU-minutes."]}}